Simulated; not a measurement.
{"material": "amorphous In₉₁Hf₉ oxide", "nominal_atomic_percent": {"Hf": 3.54, "In": 35.76, "O": 60.71}, "how_its_cells_were_made": "The learned potential PET-MAD-S 1.6 cooled 6 melts of about 100 atoms (starting temperature 3300 to 3900 K) at 73 to 85 K/ps, with its pressure corrected to DFT's, to 45% of their starting temperature, and then to 300 K in a few ps. VASP, in r²SCAN+rVV10 without spin, then relaxed each glass's atoms and volume at 0 K. Springs kept the hot anions from pairing. So fast a quench leaves more disorder than a real glass has, and the composition may really crystallise or unmix.", "cell": "Number 4 of 6. One cell's values scatter about the glass's.", "atoms_in_the_cell": {"Hf": 3, "In": 36, "O": 60}, "structure": {"method": "A learned potential's quench, last relaxed in r²SCAN+rVV10 by our DFT code.", "cubic_cell_side_angstrom": 10.933, "positions_angstrom": {"Hf": [[10.51, 9.73, 0.21], [1.82, 2.21, 5.3], [7.04, 7.71, 0.69]], "In": [[0.08, 7.38, 6.49], [6.38, 5.05, 2.82], [6.9, 1.74, 7.86], [7.25, 10.87, 2.45], [3.97, 5.62, 0.72], [9.06, 6.84, 9.3], [10.76, 4.47, 4.24], [6.51, 2.62, 0.07], [0.91, 7.71, 2.32], [5.87, 5.19, 9.14], [8.72, 7.49, 3.44], [9.18, 3.28, 9.62], [5.35, 3.36, 5.68], [4.6, 2.3, 2.82], [3.36, 2.45, 8.13], [10.64, 10.14, 4.37], [5.68, 7.07, 5.64], [5.13, 8.33, 8.8], [2.79, 8.54, 5.38], [4.87, 8.84, 2.61], [5.42, 10.76, 5.64], [7.59, 10.45, 9.95], [2.24, 10.17, 8.0], [3.14, 5.69, 7.18], [3.03, 5.57, 3.86], [2.08, 0.06, 2.45], [8.75, 1.94, 5.13], [1.74, 2.66, 0.19], [9.84, 1.73, 1.9], [4.36, 0.09, 10.85], [9.61, 4.8, 1.49], [10.66, 0.91, 7.95], [8.26, 9.46, 6.6], [1.28, 6.25, 10.26], [0.22, 4.27, 7.49], [8.15, 5.25, 6.42]], "O": [[10.45, 6.16, 2.97], [1.18, 6.15, 8.14], [3.56, 10.26, 6.19], [5.39, 6.98, 1.64], [8.69, 0.13, 0.75], [4.21, 7.61, 4.12], [9.61, 8.44, 5.05], [7.13, 6.65, 9.96], [6.86, 9.47, 8.27], [6.02, 0.98, 9.72], [7.33, 6.1, 4.5], [3.71, 9.75, 9.29], [0.19, 2.77, 9.09], [5.0, 1.7, 7.0], [7.27, 8.77, 2.51], [1.63, 9.22, 3.66], [9.26, 3.36, 3.38], [7.11, 3.44, 9.12], [6.57, 8.92, 5.5], [4.08, 7.59, 7.06], [0.82, 8.1, 0.18], [7.96, 6.11, 1.81], [6.6, 6.19, 7.35], [8.73, 1.18, 8.83], [3.73, 2.12, 4.74], [8.81, 8.63, 10.62], [2.16, 3.74, 6.85], [1.76, 1.16, 7.2], [4.49, 5.22, 5.4], [0.94, 0.92, 4.04], [4.48, 4.2, 7.96], [8.97, 0.58, 3.51], [7.48, 3.27, 6.27], [3.03, 1.55, 9.92], [4.29, 6.6, 9.72], [2.44, 4.59, 10.57], [9.37, 7.93, 7.65], [5.84, 1.23, 1.43], [5.39, 10.74, 3.53], [5.71, 4.46, 0.33], [3.49, 9.84, 1.45], [0.18, 3.3, 1.34], [0.47, 0.41, 1.13], [1.74, 3.87, 4.11], [4.33, 4.49, 2.58], [7.31, 0.58, 6.09], [1.14, 9.11, 6.59], [10.21, 5.65, 10.61], [1.87, 6.56, 5.4], [2.99, 1.76, 1.68], [10.15, 5.55, 5.89], [9.83, 0.06, 6.21], [5.99, 9.34, 0.08], [2.39, 6.37, 1.98], [0.32, 10.35, 9.32], [6.33, 3.12, 3.75], [10.18, 9.0, 2.31], [8.51, 3.08, 0.66], [9.26, 4.89, 8.25], [10.63, 2.79, 5.92]]}}, "density": {"method": "The volume that VASP's r²SCAN+rVV10 gave after the learned potential's quench.", "known_error": "It was 4% from the measured density (root mean square) in 45 oxide glasses and dense films.", "g_per_cm3": 7.15}, "thermal_conductivity": {"method": "Calculated by the harmonic theory of Allen and Feldman, in r²SCAN+rVV10 without spin, by our plane-wave PAW DFT code. That relaxed the cell's atoms again at its volume, to 0.003 eV/Å, and found its force constants by perturbation theory, at 500 eV and Γ. They were interpolated to 4×4×4 wavevectors, with the long-ranged forces of the Born charges. A mode's diffusivity sums its couplings to the others by the heat flux, and we gave that sum's delta function a Gaussian's standard deviation of 0.99 meV, which is four spacings of the lower half of the modes. The modes have Bose–Einstein statistics, and the structure is frozen at every temperature. Anharmonicity, the long free paths of sound waves, any electrons' heat and a film's interfaces are left out.", "known_error": "It usually reads low, and it failed its check on films. For about 55 bulk oxide glasses at room temperature, it gave a median 0.8 of the measured value, and 0.65 to 1.1 for eight in ten. About a quarter of those were measured as diffusivities, which we multiplied by our own heat capacities. For 19 oxide and nitride films the median was 0.8 too, but that range was 0.5 to 1.6, and it predicted the changes between one laboratory's films no better than assuming none. In–Zn and In–Ga–Zn oxides read 0.45 to 0.75, and no oxide of Hf or Zr could be checked. Other temperatures are nearly unchecked, and the cold values can be much lower still, as Si₃N₄'s was at 100 K.", "at_300_k_w_per_m_k": 0.801, "along_x_y_and_z_at_300_k_w_per_m_k": [0.816, 0.798, 0.789], "by_temperature_w_per_m_k": {"100 K": 0.463, "150 K": 0.601, "200 K": 0.695, "250 K": 0.758, "300 K": 0.801, "400 K": 0.852, "500 K": 0.88, "600 K": 0.896}}, "dielectric_response": {"method": "Perturbation theory in r²SCAN+rVV10 by our DFT code, on a shifted 2×2×2 mesh, with the ions' part from the harmonic modes at Γ. One soft mode can dominate that part in a cell.", "known_error": "These weren't themselves checked against measurements. In 356 oxide cells both constants were a median 2% above those of a method in VASP, whose static constant erred by about 25% against measured oxides. That one was 1.6 to 1.8 times too high for five of nine films with much La or Zr, and only 0.4 to 0.6 of the four highest measured constants, those of Nb₂O₅, SrTa₂O₆, LaLuO₃ and a bismuth borate.", "electronic_dielectric_constant": 4.52, "static_dielectric_constant": 22.9, "mean_born_charges_e": {"Hf": 5.05, "In": 3.28, "O": -2.22}}, "run_times": ["r²SCAN+rVV10 relaxation, perturbation theory with a field and Allen–Feldman sums in our DFT code (99 atoms): 718 s on 16 vCPUs (AMD EPYC)."]}